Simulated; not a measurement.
{"formula": "PbGe(PO4)2", "space_group": "C2/c", "property": "Bader charges", "method": {"name": "r²SCAN, with Bader's analysis of the density", "program": "our DFT code", "known_error": "In our tests on over 100 crystals, our DFT code's and VASP's mean charges of an element differed by 0.01 e in the median, and by about 0.3 e at most, in perchlorates, where our DFT code's match a calculation with all the electrons."}, "notes": ["A Bader charge is not an oxidation state: in a salt it's usually smaller, and in an alloy it also counts how the atoms share the space.", "Our own script averages the atoms' charges, and gives any maximum of the density on a bond between two like atoms of a non-metal or metalloid to those atoms.", "The values leave out spin–orbit coupling.", "The remaining notes are on the crystal's structure and ground state.", "The gap in r²SCAN is typically 20 to 30% too narrow, by our tests.", "With spin–orbit coupling a gap in r²SCAN is usually too narrow, so it needn't be nearer the real one than the gap without."], "structure": {"cell": {"a": 16.518, "b": 5.065, "c": 7.979, "beta": 115.11}, "sites": [["Pb", "4e", 0, 0.673, 0.25], ["Ge", "4c", 0.25, 0.25, 0], ["P", "8f", 0.1494, 0.2395, 0.2649], ["O", "8f", 0.0554, 0.2852, 0.1173], ["O", "8f", 0.1515, 0.0272, 0.8641], ["O", "8f", 0.1694, 0.4643, 0.4105], ["O", "8f", 0.2234, 0.2309, 0.1996]], "relaxed_in": "r²SCAN", "starting_structure": "a calculated one from the Materials Cloud three-dimensional crystals database, as copied in the data set Massive Atomic Diversity"}, "values": {"mean_charges_e": {"Pb": 1.58, "Ge": 2.7, "P": 3.89, "O": -1.51}, "mean_basin_volumes_Å3": {"Pb": 22.1, "Ge": 5.7, "P": 2.8, "O": 14.6}}, "ground_state": {"method": "r²SCAN", "program": "our DFT code", "energy_above_hull_meV_per_atom": 0, "magnetic_order": "none"}, "run_times": {"this_property": ["Our DFT code, r²SCAN single point with Bader charges (24 atoms, 135 k-points): 19 s on 16 vCPUs (AMD EPYC)."]}}